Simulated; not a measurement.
{"formula": "VPd6Cu", "space_group": "P4/mmm", "property": "magnetic ground state among collinear orders", "method": {"name": "r²SCAN", "program": "dft", "known_error": "On metals of V to Ni other than oxides and halides in our tests, it told rightly whether a magnet has a net moment or is an antiferromagnet in 82 of 96, made strong magnets' net moments 14% too large on average, and gave moments to 13 of 22 that have no magnetic order. Its competing phases and elements may have used any of our builds. Put on one zero, their energies agreed within 0.13 meV per atom in nine of ten, but about one magnetic run in fifty ended in another state."}, "notes": ["The moments are spins alone, and a site's is that within a sphere whose radius is about 0.4 of its atom's shortest bond.", "Plain r²SCAN's moments in the antiferromagnetic metals that we tested were about right where the measured ones are large, but 1 to 2 μB too high where those are about 2 μB or less. Plain r²SCAN also gives moments, small or large, to many metals that have no magnetic order."], "caution": "Some of these results are doubtful; see the notes after them.", "structure": {"cell": {"a": 3.846, "c": 7.735}, "sites": [["V", "1a", 0, 0, 0], ["Pd", "1c", 0.5, 0.5, 0], ["Pd", "1d", 0.5, 0.5, 0.5], ["Pd", "4i", 0, 0.5, 0.2473], ["Cu", "1b", 0, 0, 0.5]], "relaxed_in": "r²SCAN", "starting_structure": "a calculated one from the Alexandria database"}, "values": {"magnetic_order": "antiferromagnetic", "kind_of_order_is_decided_in_this_method": true, "net_moment_μB_per_formula_unit": 0.0, "site_moments_μB": {"V": [1.47, -1.47]}, "list_of_orders": [{"order": "the ground state's order (spins opposed in all of the V–V pairs at 3.85 Å and none at 7.72 Å)", "energy_meV_per_magnetic_atom": -59}, {"order": "spins opposed in all of the V–V pairs at 3.85 Å and all at 7.72 Å", "energy_meV_per_magnetic_atom": -49}, {"order": "spins opposed in none of the V–V pairs at 3.85 Å and all at 7.72 Å (1.1 μB on V)", "energy_meV_per_magnetic_atom": -2.2}, {"order": "parallel spins (1.0 μB on V)", "energy_meV_per_magnetic_atom": 0}]}, "ground_state": {"method": "r²SCAN", "program": "dft", "energy_above_hull_meV_per_atom": 8}, "notes_on_the_results": {"notes": ["By their coarse meshes of k-points, the list's energies can be several meV off.", "Spins are opposed in all of the V–V pairs at 3.85 Å and in none at 5.44 Å. The spins form alternating (110) layers, 2.7 Å apart.", "This is the lowest state found from seven collinear starts. The list's distances and energies, per V, are from rougher runs with fewer k-points, on the structure relaxed from parallel spins. With the two compared states relaxed and with the full k-points, this state lies 58 meV per V below parallel spins. The list leaves out further states, from +14.3 up."]}}